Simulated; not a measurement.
{"material": "amorphous SiO₂/largely crystalline HfO₂ with an oxide layer of 50% Sc and 50% Zr", "family": "dipole layers between amorphous silica and largely crystalline hafnia", "design": {"dopant": "Sc", "codopant": "Zr", "share": 50}, "added_cations_1e14_per_cm2": {"Sc": 3.63, "Zr": 3.63}, "method": "Learned potentials made this structure. NEP89 quenched the two films, and PET-MAD relaxed them, and then, with every mass set to 25 u, melted the middle of the stack at 5000 K, held it at 3200 K for 4.5 ps, cooled it to 1400 K in 9 ps and then to 100 K, and relaxed it. r²SCAN at 500 eV (PAW, Γ point, dipole correction) then relaxed it for up to 12 steps, towards 0.12 eV/Å. Atoms tagged 0 stayed where the potentials put them, and those tagged 2 moved as one body. The undoped stacks' and crystalline oxides' values were calculated beforehand in the DFT code, with the same PAW files. A threshold shift is the vacuum step of a blank, which is the same stack with a layer of HfO₂, less this stack's.", "check_against_measurements": "This method missed its check: for six elements, differences between mean shifts were 0.32 V off, where 0.25 was allowed and predicting no change gives 0.44. That supports a large change's direction, and not its size. The other quantities are unchecked. Measured with Sc alone, in other stacks: −0.05 V for a whole film of its oxide, with fixed charge taken out (Adachi et al., ECS Transactions 11(4), 157, 2007). No measured shift was compared for Zr.", "limits": "There is no silicon channel, gate metal or fixed charge, and the layer was put at the interface by hand. The potentials have no explicit long-range electrostatics. PET-MAD's energies favour large dipoles more than r²SCAN's do, so it probably exaggerates differences between layers. The slab's free faces can set its gap. The melt's height is fixed by an assumed volume for each oxide, which the added thickness mostly repeats.", "note": "This is one small glass. Its step scatters from glass to glass by 0.6 to 1.2 V, depending on the layer, so only the mean of many is a prediction. A state's shares are as the DFT code divides it among the atoms, and another division would give other shares.", "zero_of_the_shifts": "The blank only adds HfO₂ to HfO₂, which should shift nothing, yet its vacuum step lies 0.26 ± 0.05 V from that of the stack with no layer, for an unknown cause. So the zero of these shifts is unsure by about that much, and those from the blank were mostly more negative than the measured ones. This layer's mean shift is negative from the blank and positive from the stack with no layer, so the calculation doesn't show which way it moves a threshold.", "threshold_shift_of_all_cells_V": {"mean": -0.01, "standard_error": 0.059, "cells": 127, "mean_from_the_stack_with_no_layer": 0.251}, "r2SCAN": {"vacuum_step_hafnia_less_silica_eV": -1.871, "slab_gap_eV": 3.507, "highest_filled_state_shares": {"O": 0.92, "Si": 0.02, "Hf": 0.0, "Sc": 0.05, "Zr": 0.0}, "lowest_empty_state_shares": {"O": 0.44, "Si": 0.0, "Hf": 0.56, "Sc": 0.0, "Zr": 0.0}, "threshold_shift_V": 0.448, "largest_force_left_eV_per_angstrom": 0.118, "dopants": {"Sc": {"effective_coordination_number": 4.62, "oxygen_bond_angstrom": 2.052, "share_of_its_oxygens_on_Si": 0.47, "share_of_its_oxygens_on_Hf": 0.53}, "Zr": {"effective_coordination_number": 4.78, "oxygen_bond_angstrom": 2.058, "share_of_its_oxygens_on_Si": 0.35, "share_of_its_oxygens_on_Hf": 0.65}}, "Si_O_Si_bridges": 39, "oxygens_on_one_Si": 18, "O_O_bonds": 0}, "structure_from_the_learned_potentials": {"cell_angstrom": [10.5, 10.5, 29.0], "elements": "O O Si O O O O O O Si Si O Si Si Si O O O Si O O O Si O O O Si Si O O Si O O O Si O Si O O Si O O O O O Si O Si O Si Si O O Si Si Si O O O O O Si O O O O Si Si O O O O Hf Hf O Hf O O Hf O Hf O O Hf Hf O Hf O Hf O O O O O O Hf O O O O O Hf O Hf O O Hf Hf O O Hf O O O O O O O O O Hf O O O O Hf O O Hf Hf Hf O O Hf O Hf Hf O O O O O Hf O O Sc Sc O Zr O O O Zr O O Sc O Zr O Sc O O O O Zr O", "tags": "1000010001111101010001000001111010010001110111011001110010010001001010101112121211112221212222111111221111212121222121221211221211112222222211221111111111111111111111", "positions_angstrom": [[5.012, 4.597, 10.11], [2.27, 1.735, 8.416], [4.449, 5.534, 6.218], [8.019, 7.15, 5.225], [8.524, 3.012, 6.45], [9.914, 5.337, 10.404], [5.318, 6.712, 5.477], [0.569, 9.319, 8.665], [6.514, 10.289, 7.716], [3.015, 0.81, 9.54], [2.106, 5.95, 12.67], [5.62, 8.675, 9.588], [9.06, 2.29, 12.815], [2.522, 10.103, 12.118], [6.81, 8.898, 8.533], [6.862, 3.244, 11.241], [5.598, 1.404, 5.852], [8.317, 9.049, 9.161], [6.651, 0.181, 6.117], [6.735, 7.722, 7.423], [9.37, 0.597, 7.869], [3.136, 0.511, 13.281], [8.494, 4.187, 7.562], [1.124, 5.967, 8.341], [9.398, 8.479, 6.916], [2.342, 7.92, 7.194], [1.857, 1.486, 6.828], [10.107, 3.695, 10.156], [4.592, 0.79, 10.117], [5.135, 3.416, 15.896], [5.6, 4.174, 11.568], [7.057, 4.287, 8.263], [7.674, 4.907, 16.217], [2.818, 5.676, 6.124], [5.484, 4.293, 8.607], [5.842, 7.924, 13.511], [4.62, 2.615, 6.35], [8.17, 0.663, 5.681], [8.886, 5.684, 7.146], [4.476, 4.924, 16.153], [3.649, 9.159, 11.391], [5.056, 5.382, 17.603], [1.88, 10.378, 6.596], [1.746, 6.361, 11.097], [1.262, 3.892, 10.012], [0.998, 5.529, 9.924], [4.791, 5.529, 7.813], [5.046, 6.532, 13.493], [4.911, 5.934, 15.001], [1.972, 9.331, 7.829], [1.638, 6.504, 6.874], [3.53, 6.663, 12.937], [9.951, 1.855, 14.179], [8.257, 6.427, 16.607], [9.27, 1.555, 6.546], [6.573, 7.714, 5.803], [1.097, 6.555, 13.855], [0.367, 1.914, 6.269], [4.869, 4.063, 5.618], [9.81, 2.634, 11.344], [4.868, 2.918, 7.952], [9.285, 6.987, 6.264], [3.149, 9.836, 8.821], [9.694, 6.592, 15.749], [9.59, 3.572, 8.59], [6.321, 9.27, 5.331], [4.966, 9.707, 10.638], [9.541, 9.507, 8.172], [2.164, 0.813, 10.95], [3.066, 2.214, 6.03], [2.057, 4.363, 12.86], [0.346, 6.641, 5.872], [4.989, 4.743, 19.506], [8.598, 5.016, 19.596], [10.132, 0.752, 20.066], [3.131, 0.751, 22.238], [10.382, 6.036, 20.252], [8.38, 9.842, 21.759], [5.184, 8.237, 20.058], [6.629, 7.437, 23.772], [6.691, 3.165, 17.198], [0.454, 4.125, 15.985], [9.936, 8.56, 19.788], [1.83, 2.773, 16.5], [10.13, 5.998, 22.249], [3.126, 4.624, 23.722], [8.384, 3.334, 23.345], [4.665, 9.416, 18.421], [4.882, 8.585, 23.343], [6.558, 0.66, 20.097], [1.382, 7.114, 21.956], [4.879, 1.869, 21.952], [4.881, 7.116, 21.954], [3.128, 9.875, 23.706], [2.321, 7.751, 16.167], [8.503, 9.855, 19.589], [1.952, 2.955, 18.553], [8.279, 2.386, 16.315], [6.171, 10.055, 11.635], [8.537, 10.328, 17.664], [10.129, 7.436, 23.772], [3.131, 5.998, 22.249], [3.247, 7.858, 20.003], [1.258, 4.568, 19.553], [5.913, 1.182, 17.168], [1.266, 6.204, 18.212], [6.63, 6.001, 22.246], [4.888, 0.999, 19.038], [10.134, 2.184, 23.765], [3.069, 0.879, 17.127], [8.381, 8.588, 23.344], [9.963, 3.712, 19.241], [8.386, 4.593, 21.766], [1.385, 1.868, 21.947], [1.376, 9.84, 21.758], [6.94, 8.679, 19.125], [6.633, 9.88, 23.715], [1.611, 9.431, 18.452], [4.886, 9.841, 21.76], [10.135, 4.626, 23.723], [1.2, 7.77, 19.639], [3.13, 2.181, 23.772], [7.041, 3.904, 19.034], [2.853, 4.767, 16.278], [4.876, 4.59, 21.766], [4.88, 3.334, 23.347], [0.456, 1.359, 17.077], [6.631, 4.627, 23.717], [9.369, 0.599, 15.913], [1.201, 6.122, 16.119], [3.165, 9.313, 17.032], [3.14, 5.268, 20.09], [8.379, 7.117, 21.954], [10.132, 0.749, 22.239], [6.63, 2.187, 23.768], [1.381, 8.584, 23.343], [6.63, 0.751, 22.24], [3.133, 7.434, 23.775], [10.13, 9.878, 23.714], [8.382, 1.868, 21.952], [4.722, 9.682, 15.792], [3.117, 0.82, 20.056], [1.383, 3.333, 23.345], [1.381, 4.589, 21.764], [6.247, 6.28, 20.146], [2.741, 2.546, 12.856], [6.153, 1.581, 12.004], [8.476, 3.7, 13.363], [4.595, 1.174, 15.362], [8.745, 8.554, 13.072], [0.051, 9.612, 15.282], [8.062, 1.04, 12.556], [0.014, 8.38, 13.816], [7.675, 10.126, 15.272], [1.228, 9.256, 12.507], [9.11, 3.845, 15.162], [2.913, 2.378, 14.879], [1.292, 0.906, 18.98], [8.67, 6.297, 18.157], [6.704, 9.394, 16.968], [5.826, 0.978, 13.902], [4.565, 3.059, 12.253], [5.794, 5.444, 12.534], [7.227, 7.619, 16.366], [7.07, 9.509, 13.463], [4.784, 2.925, 18.764]]}, "structure_after_r2SCAN": {"cell_angstrom": [10.5, 10.5, 29.0], "elements": "O O Si O O O O O O Si Si O Si Si Si O O O Si O O O Si O O O Si Si O O Si O O O Si O Si O O Si O O O O O Si O Si O Si Si O O Si Si Si O O O O O Si O O O O Si Si O O O O Hf Hf O Hf O O Hf O Hf O O Hf Hf O Hf O Hf O O O O O O Hf O O O O O Hf O Hf O O Hf Hf O O Hf O O O O O O O O O Hf O O O O Hf O O Hf Hf Hf O O Hf O Hf Hf O O O O O Hf O O Sc Sc O Zr O O O Zr O O Sc O Zr O Sc O O O O Zr O", "tags": "1000010001111101010001000001111010010001110111011001110010010001001010101112121211112221212222111111221111212121222121221211221211112222222211221111111111111111111111", "positions_angstrom": [[5.027, 4.631, 10.101], [2.27, 1.735, 8.416], [4.449, 5.534, 6.218], [8.019, 7.15, 5.225], [8.524, 3.012, 6.45], [10.039, 5.346, 10.422], [5.318, 6.712, 5.477], [0.569, 9.319, 8.665], [6.514, 10.289, 7.716], [3.088, 0.828, 9.5], [2.372, 6.1, 12.506], [5.632, 8.673, 9.594], [9.34, 2.366, 12.684], [2.727, 10.245, 12.162], [6.81, 8.898, 8.533], [7.082, 3.414, 11.041], [5.598, 1.404, 5.852], [8.318, 9.046, 9.159], [6.651, 0.181, 6.117], [6.735, 7.722, 7.423], [9.37, 0.597, 7.869], [3.324, 0.674, 13.322], [8.494, 4.187, 7.562], [1.124, 5.967, 8.341], [9.398, 8.479, 6.916], [2.342, 7.92, 7.194], [1.857, 1.486, 6.828], [10.245, 3.736, 10.077], [4.69, 0.839, 9.978], [5.457, 3.694, 15.68], [5.815, 4.293, 11.477], [7.057, 4.287, 8.263], [7.994, 5.184, 15.963], [2.818, 5.676, 6.124], [5.484, 4.293, 8.607], [6.091, 8.121, 13.242], [4.62, 2.615, 6.35], [8.17, 0.663, 5.681], [8.886, 5.684, 7.146], [4.785, 5.185, 15.934], [3.874, 9.325, 11.464], [5.331, 5.689, 17.38], [1.88, 10.378, 6.596], [1.887, 6.494, 10.977], [1.397, 3.95, 9.922], [1.099, 5.578, 9.911], [4.791, 5.529, 7.813], [5.322, 6.724, 13.258], [5.196, 6.199, 14.788], [1.972, 9.331, 7.829], [1.638, 6.504, 6.874], [3.814, 6.788, 12.681], [10.309, 2.018, 13.993], [8.574, 6.706, 16.336], [9.27, 1.555, 6.546], [6.573, 7.714, 5.803], [1.419, 6.693, 13.722], [0.367, 1.914, 6.269], [4.869, 4.063, 5.618], [10.05, 2.624, 11.217], [4.868, 2.918, 7.952], [9.285, 6.987, 6.264], [3.149, 9.836, 8.821], [10.008, 6.87, 15.467], [9.59, 3.572, 8.59], [6.321, 9.27, 5.331], [5.128, 9.823, 10.598], [9.541, 9.507, 8.172], [2.356, 0.939, 10.981], [3.066, 2.214, 6.03], [2.327, 4.512, 12.672], [0.346, 6.641, 5.872], [5.33, 5.015, 19.258], [8.931, 5.321, 19.33], [10.472, 1.039, 19.82], [3.482, 1.036, 21.979], [10.723, 6.327, 19.998], [8.731, 10.127, 21.5], [5.526, 8.518, 19.811], [6.98, 7.722, 23.513], [7.024, 3.414, 16.944], [0.745, 4.378, 15.782], [10.279, 8.852, 19.549], [2.12, 3.037, 16.283], [10.481, 6.283, 21.99], [3.477, 4.909, 23.464], [8.735, 3.618, 23.086], [5.023, 9.676, 18.164], [5.233, 8.87, 23.084], [6.887, 0.948, 19.833], [1.733, 7.399, 21.698], [5.23, 2.154, 21.693], [5.232, 7.401, 21.695], [3.479, 10.159, 23.447], [2.636, 8.007, 15.925], [8.842, 10.139, 19.351], [2.289, 3.228, 18.324], [8.622, 2.66, 16.088], [6.435, 10.227, 11.431], [8.829, 10.619, 17.442], [10.48, 7.721, 23.513], [3.482, 6.282, 21.99], [3.593, 8.154, 19.74], [1.602, 4.851, 19.303], [6.228, 1.44, 16.912], [1.61, 6.476, 17.981], [6.98, 6.286, 21.987], [5.218, 1.268, 18.759], [10.485, 2.469, 23.506], [3.41, 1.133, 16.916], [8.732, 8.873, 23.085], [10.295, 4.018, 18.994], [8.736, 4.878, 21.507], [1.736, 2.153, 21.688], [1.727, 10.125, 21.5], [7.288, 8.949, 18.906], [6.984, 10.165, 23.456], [1.95, 9.701, 18.212], [5.237, 10.126, 21.501], [10.486, 4.911, 23.464], [1.536, 8.057, 19.393], [3.481, 2.466, 23.513], [7.391, 4.203, 18.749], [3.164, 5.02, 16.06], [5.227, 4.875, 21.507], [5.231, 3.618, 23.088], [0.784, 1.606, 16.862], [6.982, 4.912, 23.458], [9.689, 0.827, 15.707], [1.555, 6.356, 15.91], [3.5, 9.556, 16.786], [3.485, 5.57, 19.85], [8.73, 7.402, 21.696], [10.483, 1.034, 21.98], [6.981, 2.472, 23.509], [1.732, 8.869, 23.084], [6.981, 1.036, 21.981], [3.484, 7.719, 23.516], [10.481, 10.163, 23.455], [8.733, 2.153, 21.693], [5.039, 9.929, 15.567], [3.463, 1.1, 19.81], [1.734, 3.618, 23.086], [1.732, 4.874, 21.505], [6.612, 6.54, 19.896], [2.967, 2.694, 12.672], [6.468, 1.729, 11.827], [8.698, 3.765, 13.178], [4.859, 1.422, 15.117], [8.992, 8.69, 12.925], [0.314, 9.789, 15.17], [8.337, 1.121, 12.443], [0.207, 8.475, 13.772], [7.984, 10.393, 15.064], [1.447, 9.372, 12.496], [9.415, 4.106, 14.925], [3.216, 2.673, 14.686], [1.637, 1.169, 18.745], [9.023, 6.59, 17.877], [7.025, 9.676, 16.746], [6.092, 1.125, 13.69], [4.862, 3.15, 12.222], [6.092, 5.594, 12.374], [7.545, 7.894, 16.087], [7.344, 9.686, 13.284], [5.143, 3.202, 18.531]]}, "run_times": ["melt and quench of 2 cells with the learned potential PET-MAD, 64 runs (166 atoms): 2,042 to 5,586 s each on 4 vCPUs (AMD EPYC, Intel Xeon).", "r²SCAN relaxation, 128 runs (166 atoms): 121 to 901 s each on 16 vCPUs (AMD EPYC, Intel Xeon).", "HSE06 single point, 4 runs (166 atoms): 577 to 1,641 s each on 16 vCPUs (AMD EPYC, Intel Xeon)."]}